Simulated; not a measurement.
{"formula": "Ge4SiSe6", "space_group": "Cc", "property": "electric field gradients and quadrupole couplings", "method": {"name": "r²SCAN+rVV10", "program": "dft", "known_error": "In our tests on 74 crystals, 83 quadrupole couplings of various elements lay typically 10% from the measured ones, and within 25% four times in five, though small ones can be far off."}, "notes": ["The gradients are for atoms at rest. Vzz is the tensor's principal value of largest size. A coupling is the size of eQVzz/h, for the isotope's tabulated quadrupole moment Q (Stone, IAEA, INDC(NDS)-0833, 2021). A site's number counts its element's sites in the structure's order.", "The remaining notes are on the crystal's structure and ground state.", "The gap in r²SCAN+rVV10 is typically 20 to 30% too narrow, by our tests."], "structure": {"cell": {"a": 16.217, "b": 6.899, "c": 13.115, "beta": 124.92}, "sites": [["Ge", "4a", 0, 0.0456, 0], ["Ge", "4a", 0.0143, 0.3965, 0.3014], ["Ge", "4a", 0.1684, 0.1619, 0.7972], ["Ge", "4a", 0.3213, 0.3081, 0.1776], ["Si", "4a", 0.2636, 0.2205, 0.5879], ["Se", "4a", 0.0209, 0.2237, 0.8371], ["Se", "4a", 0.1005, 0.2747, 0.5251], ["Se", "4a", 0.1345, 0.1673, 0.2084], ["Se", "4a", 0.3037, 0.4678, 0.5134], ["Se", "4a", 0.3041, 0.0499, 0.0241], ["Se", "4a", 0.3563, 0.1923, 0.796]], "relaxed_in": "r²SCAN+rVV10", "starting_structure": "a calculated one from the Alexandria database"}, "values": {"sites": {"Ge1": {"Vzz_1e21_V_per_m2": -12.1, "asymmetry": 0.43, "Vzz_axis": "at 13° to its shortest bond (to Se)", "isotope": "73Ge", "quadrupole_coupling_size_MHz": 57.4, "highest_NQR_line_MHz": 9.43}, "Ge2": {"Vzz_1e21_V_per_m2": -4.63, "asymmetry": 0.3, "Vzz_axis": "at 49° to its shortest bond (to Se)", "isotope": "73Ge", "quadrupole_coupling_size_MHz": 21.9, "highest_NQR_line_MHz": 3.63}, "Ge3": {"Vzz_1e21_V_per_m2": -12.2, "asymmetry": 0.1, "Vzz_axis": "at 13° to its shortest bond (to Se)", "isotope": "73Ge", "quadrupole_coupling_size_MHz": 57.8, "highest_NQR_line_MHz": 9.62}, "Ge4": {"Vzz_1e21_V_per_m2": -7.65, "asymmetry": 0.37, "Vzz_axis": "at 27° to its shortest bond (to Se)", "isotope": "73Ge", "quadrupole_coupling_size_MHz": 36.2, "highest_NQR_line_MHz": 5.97}, "Si": {"Vzz_1e21_V_per_m2": -1.73, "asymmetry": 0.27}, "Se1": {"Vzz_1e21_V_per_m2": -10.6, "asymmetry": 0.68}, "Se2": {"Vzz_1e21_V_per_m2": -18.2, "asymmetry": 0.65}, "Se3": {"Vzz_1e21_V_per_m2": -18.7, "asymmetry": 0.51}, "Se4": {"Vzz_1e21_V_per_m2": -23.9, "asymmetry": 0.58}, "Se5": {"Vzz_1e21_V_per_m2": -19.0, "asymmetry": 0.54}, "Se6": {"Vzz_1e21_V_per_m2": -24.9, "asymmetry": 0.43}}}, "ground_state": {"method": "r²SCAN+rVV10", "program": "dft", "energy_above_hull_meV_per_atom": 131, "magnetic_order": "none"}, "notes_on_the_results": {"notes": ["By Löwdin's projections, Ge1's p orbital along the axis of Vzz holds 0.75 electrons, and the two across it 0.60 each on average; Ge3's p orbital along the axis of Vzz holds 0.75 electrons, and the two across it 0.62 each on average; Ge4's p orbital along the axis of Vzz holds 0.73 electrons, and the two across it 0.59 each on average. These counts move charge from anions to cations, so they compare only between sites with like neighbours, and to about 0.03 electron. In our tests an imbalance of under 0.2 electron followed the gradient poorly."]}, "run_times": {"this_property": ["r²SCAN+rVV10 single point with electric field gradients (22 atoms, 72 k-points): 43 s on 16 vCPUs (AMD EPYC).", "r²SCAN+rVV10 single point (22 atoms, 72 k-points): 46 s on 16 vCPUs (AMD EPYC).", "Together these used 24 vCPU-minutes."]}}